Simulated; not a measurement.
{"formula": "SrCr3Ti4O12", "space_group": "Im-3", "property": "Bader charges", "method": {"name": "r²SCAN+U (U = 1 eV on Cr and 1.4 eV on Ti), with Bader's analysis of the density", "program": "our DFT code", "known_error": "In our tests on over 100 crystals, our DFT code's and VASP's mean charges of an element differed by 0.01 e in the median, and by about 0.3 e at most, in perchlorates, where our DFT code's match a calculation with all the electrons."}, "notes": ["A Bader charge is not an oxidation state: in a salt it's usually smaller, and in an alloy it also counts how the atoms share the space.", "Our own script averages the atoms' charges, and gives any maximum of the density on a bond between two like atoms of a non-metal or metalloid to those atoms.", "The remaining notes are on the crystal's structure and ground state.", "In our tests on oxides, the gap in r²SCAN with a U missed measured ones by 0.5 eV on average, and was about as often too wide as too narrow.", "r²SCAN+U can choose the wrong magnetic order, or give one to a crystal that really has none."], "caution": "The crystal's structure or ground state is in some doubt; see the notes after the results.", "structure": {"cell": {"a": 7.511}, "sites": [["Sr", "2a", 0, 0, 0], ["Cr", "6b", 0, 0.5, 0.5], ["Ti", "8c", 0.25, 0.25, 0.25], ["O", "24g", 0, 0.1855, 0.3004]], "relaxed_in": "r²SCAN+U (U = 1 eV on Cr and 1.4 eV on Ti)", "starting_structure": "a calculated one from the Open Quantum Materials Database"}, "values": {"mean_charges_e": {"Sr": 1.59, "Cr": 1.49, "Ti": 2.39, "O": -1.3}, "mean_basin_volumes_Å3": {"Sr": 13.9, "Cr": 10.4, "Ti": 6.8, "O": 11.6}}, "ground_state": {"method": "r²SCAN+U", "program": "our DFT code", "energy_above_hull_meV_per_atom": 38, "magnetic_order": "antiferromagnetic"}, "notes_on_the_results": {"notes": ["The remaining notes are on the crystal's structure and ground state.", "The lowest calculated mixture of competing phases rests on the fitted energy of Cr, with which that metal's compounds are usually off by 0.1 eV for each of its atoms, and seldom by over 0.3. Alloys and other metal-rich compounds of Cr are left out in r²SCAN+U, and one of them might lower the mixture."]}, "run_times": {"this_property": ["Our DFT code, r²SCAN+U single point with Bader charges (40 atoms, 108 k-points, spin-polarised): 28 s on 16 vCPUs (AMD EPYC)."]}}